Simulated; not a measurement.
{"formula": "Na2PuSbSe4", "space_group": "P2/m", "property": "orbital make-up of the electronic states", "method": {"name": "r²SCAN+rVV10, with Löwdin's projections of the states", "program": "our DFT code", "known_error": "In our tests on 61 crystals, our DFT code and VASP agreed within 0.05 eV on a centre and 1 point on a share nine times in ten, but another choice of orbitals often changes a share by 10 to 60% of itself, and typically moves a centre by 0.1 eV, or by 0.3 for an early metal's d and 0.7 for a metal's p."}, "notes": ["Our DFT code projects the states on free atoms' orbitals, made orthogonal by Löwdin's method, and our own script averages over energy, so counts and shares are approximate.", "A shell's centre is the mean energy of the middle 80% of its filled states, over all its element's atoms, and its marks are the means around their 10% and 90% points. Its count includes its share of the bonds, so a formally empty shell has one too.", "Energies are from the valence-band top, and states are counted down to −12 eV, or −17 for Pu 6d, Sb 5s, Sb 5p and Se 4p. A shell may have gaps between its marks, so its centre is a mean and needn't be a level. Weight in a distant band can pull a mark far out, and the centre too.", "In reality the 5f states of Pu are much changed by spin–orbit coupling and by correlation, which are left out, so their figures are only a rough guide.", "The shares of the highest filled and the lowest empty state are means over any states that are degenerate with them. Those within 0.3 eV can differ, since a flatter band nearby can outweigh that state.", "The rest of the states lies in shells that aren't named, such as most elements' outer s, or in no orbital, as between the atoms. Most metals' empty p shells aren't projected on, so their neighbours' counts and shares take in part of that weight.", "The d shell of Pu is wide enough to take in part of the neighbours' states, so its weight in the filled states can be too high.", "These states are calculated without spin–orbit coupling, which would split Sb 5p and Se 4p.", "The remaining notes are on the crystal's structure and ground state.", "A partly filled 5f shell has several states in r²SCAN, and a calculation can end in one that is up to 0.1 eV per atom above the lowest, with another gap and another ranking of the magnetic orders.", "r²SCAN puts the filled 5f levels of plutonium too high and the empty ones too low, so the real gap may be much wider than r²SCAN's.", "The ground state leaves out spin–orbit coupling, which may narrow its gap.", "r²SCAN+rVV10 can choose the wrong magnetic order, or give one to a crystal that really has none."], "caution": "The crystal's structure or ground state is in some doubt; see the notes after the results.", "values": {"filled_shells": {"Pu 6d": {"electrons_per_atom": 2.1, "centre_eV": null, "lower_mark_eV": null, "upper_mark_eV": -1.6}, "Pu 5f": {"electrons_per_atom": 5.3, "centre_eV": -0.62, "lower_mark_eV": -1.9, "upper_mark_eV": -0.1}, "Sb 5s": {"electrons_per_atom": 1.9, "centre_eV": -8.26, "lower_mark_eV": -12.4, "upper_mark_eV": -1.0}, "Sb 5p": {"electrons_per_atom": 2.3, "centre_eV": null, "lower_mark_eV": null, "upper_mark_eV": -2.9}, "Se 4p": {"electrons_per_atom": 4.7, "centre_eV": -2.57, "lower_mark_eV": -4.3, "upper_mark_eV": -1.3}}, "shares_within_0.3_eV_of_the_valence_band_top_percent": {"Pu 5f": 91, "Se 4p": 7, "Pu 6d": 1, "the rest": 1}, "shares_within_0.3_eV_of_the_conduction_band_bottom_percent": {"Pu 5f": 86, "Se 4p": 7, "Pu 6d": 3, "Sb 5p": 2, "the rest": 2}, "shares_of_the_highest_filled_state_percent": {"Pu 5f": 72, "Se 4p": 24, "Sb 5s": 3, "the rest": 1}, "shares_of_the_lowest_empty_state_percent": {"Pu 5f": 86, "Se 4p": 5, "Pu 6d": 3, "Sb 5p": 3, "the rest": 2}, "other_spins_edge_below_the_valence_band_top_eV": 0.48, "other_spins_edge_above_the_conduction_band_bottom_eV": 0.16, "top_and_bottom_have_opposite_spins": false}, "structure": {"cell": {"a": 7.262, "b": 4.163, "c": 7.273, "beta": 109.34}, "sites": [["Na", "1a", 0, 0, 0], ["Na", "1e", 0.5, 0.5, 0], ["Pu", "1f", 0, 0.5, 0.5], ["Sb", "1g", 0.5, 0, 0.5], ["Se", "2m", 0.2492, 0, 0.7352], ["Se", "2n", 0.2583, 0.5, 0.2625]], "relaxed_in": "r²SCAN+rVV10", "starting_structure": "a calculated one from the Alexandria database"}, "ground_state": {"method": "r²SCAN+rVV10", "program": "our DFT code", "energy_above_hull_meV_per_atom": 14, "magnetic_order": "ferromagnetic", "kind_of_order_is_decided_in_this_method": false}, "notes_on_the_results": {"notes": ["Part of Pu 6d lies far down, among the s bands, which pull its lower mark down to −12.9 eV, and can pull its centre too, which comes out at −4.77 eV, so neither is given as a value.", "Part of Sb 5p lies far down, among the s bands, which pull its lower mark down to −10.5 eV, and can pull its centre too, which comes out at −4.52 eV, so neither is given as a value.", "The remaining notes are on the crystal's structure and ground state.", "The ground state's moments on plutonium are the spins alone, without the orbital moments that spin–orbit coupling brings. The real moments on plutonium, and their order, may be quite different, or they may vanish.", "The magnetic order is undecided, since the lowest states are too close to rank with confidence.", "The gap depends on the order: in r²SCAN+rVV10 and on the same k-points, another state, with opposed spins and no net moment, has a gap that is 0.09 eV wider."]}, "run_times": {"this_property": ["Our DFT code, r²SCAN+rVV10 single point with density of states (8 atoms, 175 k-points, 832-point k-mesh for the density of states, spin-polarised): 2.3 min on 16 vCPUs (Intel Xeon)."]}}